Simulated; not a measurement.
{"formula": "NaAgSn2Cl6", "space_group": "R3", "property": "refractive index and optical absorption", "method": {"name": "r²SCAN+rVV10 by independent particles, moved to HSE06's gap, without excitons, local fields, phonons or spin–orbit coupling", "program": "dft", "known_error": "In our tests on 54 crystals with direct gaps over 1.2 eV, it missed the refractive index measured below the gap by 3% on average, while Abbe numbers were about a quarter too high, and absorption near the edge was often only half the measured."}, "notes": ["The onsets rest on HSE06's gap, which is too narrow in such halides, and leave out excitons, which lower a real edge and so take back part of that error. In our tests on five, that gap lay from 1.5 eV under the measured edge of absorption to 0.3 above it.", "If this is a halide perovskite, its gap with the coupling is far too narrow: in our tests by 0.5 eV with germanium, and in static cubic cells by 1.1 to 2.1 with tin and 1.5 with lead.", "Coordinates of k are in the reciprocal axes of the conventional cell.", "The remaining notes are on the crystal's structure and ground state.", "r²SCAN+rVV10 puts Cu's and Ag's filled d levels too high, so such a compound's gap is typically 1 to 2 eV too narrow, and can close."], "caution": "Some of these results are doubtful; see the notes after them.", "values": {"refractive_index_at_long_wavelengths": 1.96, "electronic_permittivity": 3.84, "refractive_index_at_589_nm": 2.03, "refractive_index_at_589_nm_by_polarisation": {"across c": 2.05, "along c": 2.0}, "birefringence_at_long_wavelengths": 0.038, "birefringence_at_589_nm": 0.048, "abbe_number": 19, "onset_of_direct_absorption_at_1_per_μm_eV": 4.32, "onset_above_band_gap_eV": 0.16, "onset_of_direct_absorption_at_10_per_μm_eV": 4.36, "direct_absorption_at_589_nm_per_μm": 0, "efficiency_of_an_ideal_solar_cell_0.5_μm_thick_by_direct_absorption_percent": 0.0}, "structure": {"cell": {"a": 7.307, "c": 17.934}, "sites": [["Na", "3a", 0, 0, 0], ["Ag", "3a", 0, 0, 0.4897], ["Sn", "3a", 0, 0, 0.2029], ["Sn", "3a", 0, 0, 0.6977], ["Cl", "9b", 0.0391, 0.7414, 0.6058], ["Cl", "9b", 0.0378, 0.2963, 0.1082]], "relaxed_in": "r²SCAN+rVV10", "starting_structure": "a calculated one from the Alexandria database"}, "ground_state": {"method": "r²SCAN+rVV10", "program": "dft", "energy_above_hull_meV_per_atom": 39, "magnetic_order": "none"}, "notes_on_the_results": {"notes": ["Every transition is moved up by 0.61 eV, which makes the least direct gap 4.32 eV, as in HSE06. The band gap in HSE06 is 4.17 eV, and without phonons nothing is absorbed between the two.", "The transition across r²SCAN+rVV10's least direct gap, at a point near k = (0.03, 0.22, 0.33), is weak: its Kane energy 2|p|²/m is 0.99 eV, as a mean over polarisations (1.4 across c and 0.10 along c). The first transition at that point whose mean Kane energy is 1 eV or more lies 0.34 eV higher. But absorption is strong just above that gap, so the transition across the least direct gap doesn't describe the edge.", "The polarisations' onsets lie close together: their spread, from where one reaches 1 per μm to where all do, is 0.01 eV.", "Up to 11 eV, the mean ε₂, smoothed by 0.1 eV, has peaks of 4.9 at 5.0 eV, 4.9 at 6.4 eV and 4.0 at 8.1 eV.", "Spin–orbit coupling, which is left out, narrows the least direct gap by 0.19 eV, and may move the onsets by as much."]}, "run_times": {"this_property": ["HSE06 single point with band energies (10 atoms, 3×3×3 k-mesh, bands at 4 k-points): 44 s on 16 vCPUs (Intel Xeon).", "r²SCAN+rVV10 single point with independent-particle optics (10 atoms, 4×4×4 k-mesh, 99 bands, k·p interpolation between the k-points): 47 s on 4 vCPUs (Intel Xeon).", "r²SCAN+rVV10 single point with independent-particle optics (10 atoms, 4×4×4 k-mesh, 1 k-point for the optics, 25 empty bands): 38 s on 4 vCPUs (Intel Xeon).", "Together these used 17 vCPU-minutes."]}}